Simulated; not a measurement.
{"formula": "KPO3", "space_group": "Pnma", "property": "Bader charges", "method": {"name": "r²SCAN, with Bader's analysis of the density", "program": "our DFT code", "known_error": "In our tests on over 100 crystals, our DFT code's and VASP's mean charges of an element differed by 0.01 e in the median, and by about 0.3 e at most, in perchlorates, where our DFT code's match a calculation with all the electrons."}, "notes": ["Sites are numbered by element in the order of the structure's list, and are given only where an element's atoms differ by 0.05 e or more.", "A Bader charge is not an oxidation state: in a salt it's usually smaller, and in an alloy it also counts how the atoms share the space.", "Our own script averages the atoms' charges, and gives any maximum of the density on a bond between two like atoms of a non-metal or metalloid to those atoms.", "The remaining notes are on the crystal's structure and ground state.", "The gap in r²SCAN is typically 20 to 30% too narrow, by our tests."], "caution": "The crystal's structure or ground state is in some doubt; see the notes after the results.", "structure": {"cell": {"a": 4.451, "b": 5.832, "c": 12.434}, "sites": [["K", "4c", 0.2234, 0.25, 0.0918], ["P", "4c", 0.3286, 0.25, 0.8275], ["O", "4c", 0.1768, 0.25, 0.7094], ["O", "8d", 0.2316, 0.53, 0.384]], "relaxed_in": "r²SCAN", "starting_structure": "a calculated one from the Materials Project"}, "values": {"mean_charges_e": {"K": 0.9, "P": 3.85, "O": -1.58}, "charges_of_unlike_sites_e": {"O1": -1.62, "O2": -1.56}, "mean_basin_volumes_Å3": {"K": 20.8, "P": 2.9, "O": 18.1}}, "ground_state": {"method": "r²SCAN", "program": "our DFT code", "energy_above_hull_meV_per_atom": 13, "magnetic_order": "none"}, "notes_on_the_results": {"notes": ["The basins leave out 3% of the cell, where the density is under 0.001 electrons per bohr³.", "The remaining notes are on the crystal's structure and ground state.", "The crystal lies 13 meV per atom above another structure of this formula, one from the Materials Project in space group P2_1/c."]}, "run_times": {"this_property": ["Our DFT code, r²SCAN single point with Bader charges (20 atoms, 120 k-points): 39 s on 4 vCPUs (AMD EPYC)."]}}